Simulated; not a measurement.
{"formula": "PbSiO3", "space_group": "P2/c", "property": "spin–orbit splittings at the band edges", "method": {"name": "r²SCAN with spin–orbit coupling", "program": "dft", "known_error": "In our tests on 11 semiconductors with no atom heavier than tellurium, r²SCAN's split-off energies were typically 5% under the measured ones (in Carrier and Wei, arXiv:cond-mat/0403409), while its gaps are usually too narrow, and its spin splittings have had only one test against measurement (Sakano et al., arXiv:1205.3005)."}, "notes": ["The bands, and so the gap, were made self-consistent with spin–orbit coupling, with no atom moved.", "The crystal has an inversion, which with time reversal keeps every level twofold, so no band's spins are split.", "Coordinates of k are in the reciprocal axes of the conventional cell.", "The remaining notes are on the crystal's structure and ground state.", "The gap in r²SCAN is typically 20 to 30% too narrow, by our tests.", "With spin–orbit coupling a gap in r²SCAN is usually too narrow, so it needn't be nearer the real one than the gap without."], "caution": "The crystal's structure or ground state is in some doubt; see the notes after the results.", "structure": {"cell": {"a": 11.251, "b": 7.059, "c": 13.023, "beta": 119.75}, "sites": [["Pb", "4g", 0.1284, 0.4395, 0.1747], ["Pb", "4g", 0.1998, 0.1942, 0.9002], ["Pb", "4g", 0.4365, 0.117, 0.3464], ["Si", "4g", 0.1382, 0.0943, 0.6079], ["Si", "4g", 0.2497, 0.3194, 0.4623], ["Si", "4g", 0.4634, 0.3729, 0.8456], ["O", "2a", 0, 0, 0], ["O", "2f", 0.5, 0.7268, 0.25], ["O", "4g", 0.1006, 0.2153, 0.695], ["O", "4g", 0.1412, 0.4552, 0.3567], ["O", "4g", 0.1839, 0.2611, 0.5456], ["O", "4g", 0.2465, 0.0734, 0.1688], ["O", "4g", 0.2832, 0.1313, 0.4114], ["O", "4g", 0.3629, 0.4482, 0.2887], ["O", "4g", 0.388, 0.4444, 0.5445], ["O", "4g", 0.4002, 0.209, 0.8912]], "relaxed_in": "r²SCAN", "starting_structure": "a measured one from the Crystallography Open Database"}, "values": {"r²SCAN_gap_without_the_coupling_eV": 3.5, "r²SCAN_gap_with_the_coupling_eV": 3.31, "valence_top_at": "near k = (0.21, 0.5, 0.33)", "conduction_bottom_at": "zone-boundary point k = (0, 0.5, 0)", "valence_spin_splitting_meV": 0, "valence_spin_splitting_coefficient_α_eV_Å": 0, "conduction_spin_splitting_meV": 0, "conduction_spin_splitting_coefficient_α_eV_Å": 0}, "ground_state": {"method": "r²SCAN", "program": "dft", "energy_above_hull_meV_per_atom": 0, "magnetic_order": "none"}, "notes_on_the_results": {"notes": ["Without the coupling, neither edge is a threefold level that lies clear of the other bands, so no split-off energy is given.", "The remaining notes are on the crystal's structure and ground state.", "The ground state's band edges weren't searched for again with spin–orbit coupling, so its gap with that may be too wide."]}, "run_times": {"this_property": ["r²SCAN+SOC single point with band energies (60 atoms, 12 k-points, with a search for the band edges over many further k-points): 84 s on 16 vCPUs (AMD EPYC)."]}}